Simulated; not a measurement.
{"formula": "YbAl2Cl8", "space_group": "I4_1/acd", "property": "relaxed structure and formation energy", "method": {"name": "r²SCAN+rVV10", "program": "our DFT code", "known_error": "On compounds with a large volume per atom in our tests, it missed measured formation enthalpies by 0.06 eV per atom and volumes by 1.7% on average. Its competing phases and elements may have used any of our builds. Put on one zero, their energies agreed within 0.13 meV per atom in nine of ten, but about one magnetic run in fifty ended in another state."}, "notes": ["A learned potential took the relaxation's first steps, and DFT finished it. No distortion of lower symmetry was looked for, except any that an order of spins or orbitals brings, so the crystal may be unstable against one.", "The values with spin–orbit coupling rest on a further run, with no atom moved. All the others leave it out. In our tests on six compounds, our DFT code and VASP differed by 0.01 eV per atom on average in the coupling's effect on the formation energy.", "The hull is built from a list of measured and predicted phases of these elements, in the same method. Most of those were relaxed by a learned potential and then loosely by DFT, which in a few left the potential's cell as it was.", "A label such as Cl1 counts that element's sites, in the structure's order.", "Through its 8 Cl, Yb shares edges with 4 Al. Through its 4 Cl, Al shares edges with 2 Yb.", "The formation energy is relative to fcc Yb, fcc Al and Cl₂ molecules.", "A real form can lie above another if it is made at high pressure or temperature. DFT can also misrank two forms, as r²SCAN puts rutile above anatase, and hcp Co above bcc.", "r²SCAN binds trivalent Yb too weakly, by about 0.6 eV for each Yb atom beyond its usual error, and divalent YbCl₂ by 0.4, in our tests against measurement.", "With spin–orbit coupling a gap in r²SCAN+rVV10 is usually too narrow, so it needn't be nearer the real one than the gap without."], "caution": "Some of these results are doubtful; see the notes after them.", "values": {"formation_energy_eV_per_atom": -2.073, "energy_above_hull_meV_per_atom": 28, "cohesive_energy_eV_per_atom": 3.91, "band_gap_eV": 1.52, "gap_is_direct": true, "least_direct_gap_eV": 1.52, "density_g_per_cm3": 2.76, "volume_Å3_per_atom": 27.97, "magnetic_order": "none", "formation_energy_with_spin_orbit_eV_per_atom": -2.06, "band_gap_with_spin_orbit_eV": 0.95, "least_direct_gap_with_spin_orbit_eV": 0.95, "dimensions_of_bonding": 3, "is_polar": false, "nearest_neighbours_Å": {"Al–Cl": 2.14, "Yb–Cl": 2.78}, "neighbours": {"Yb": "8 Cl (4 at 2.78 and 4 at 3.08 Å) [distorted YbCl₈ triangular dodecahedron]", "Al": "4 Cl (2 at 2.14 and 2 at 2.15 Å) [AlCl₄ tetrahedron, angles 103 to 115°]", "Cl1": "1 Al at 2.15 Å and 1 Yb at 2.78 Å", "Cl2": "1 Al at 2.14 Å and 1 Yb at 3.08 Å"}, "shortest_distances_of_other_pairs_Å": {"Yb–Al": 3.73}, "lowest_mixture_of_other_formulas": [{"formula": "AlCl3", "space_group": "C2/m", "share_of_atoms": 0.707, "formation_energy_eV_per_atom": -1.856, "structure_is_from": "the Materials Project"}, {"formula": "Yb6Cl13", "space_group": "C2/c", "share_of_atoms": 0.288, "formation_energy_eV_per_atom": -2.74, "structure_is_from": "the Materials Project"}, {"formula": "Al", "share_of_atoms": 0.005}], "energy_above_that_mixture_meV_per_atom": 28}, "structure": {"origin_choice": 2, "cell": {"a": 11.254, "c": 19.434}, "sites": [["Yb", "8a", 0, 0.25, 0.375], ["Al", "16e", 0.0243, 0, 0.25], ["Cl", "32g", 0.0873, 0.0281, 0.8385], ["Cl", "32g", 0.0906, 0.1231, 0.0055]], "relaxed_in": "r²SCAN+rVV10", "before_relaxation": {"source": "a calculated one from the Materials Project", "space_group": "I4_1/acd", "origin_choice": 2, "cell": {"a": 11.561, "c": 19.83}, "sites": [["Yb", "8a", 0, 0.25, 0.375], ["Al", "16e", 0.0254, 0, 0.25], ["Cl", "32g", 0.0816, 0.0298, 0.8383], ["Cl", "32g", 0.0927, 0.1256, 0.003]]}}, "notes_on_the_results": {"notes": ["Another structure of this formula, one built by analogy with a form of EuAl₂Cl₈, in space group P2/c, lies 9 meV per atom below the crystal. That structure has a formation energy of −2.082 eV per atom and 25.8 Å³ per atom, and is listed with 22 atoms in its primitive cell. On its own mesh of k-points, that structure's gap is 1.4 eV in r²SCAN+rVV10.", "The relaxed crystal is itself among the listed phases, one from the Materials Project, and the Materials Project or the COD lists a sample in its space group.", "No moments survive from a start with parallel spins.", "The band gap is direct, at Γ. The valence bands are as high at the zone-boundary point k = (0, 0, 1), to within 0.01 eV. r²SCAN puts ytterbium's filled 4f states too high, so the real gap may be much wider than r²SCAN's. Here k is in the reciprocal axes of the conventional cell.", "Its band edges weren't searched for again with spin–orbit coupling, so its gap with that may be too wide."]}, "run_times": {"relaxation_and_ground_state": ["The learned potential PET-MAD, first guess at the structure, which DFT may not use (44 atoms): 12 s on 4 vCPUs (AMD EPYC).", "Our DFT code, r²SCAN+rVV10 single point, 2 runs (44 atoms): 11 s (32 k-points) and 17 s (2×2×2 k-mesh, spin-polarised) on 16 vCPUs (AMD EPYC).", "Our DFT code, r²SCAN+rVV10 single point (44 atoms, 9 k-points): 17 s on 4 vCPUs (AMD EPYC).", "Our DFT code, r²SCAN+rVV10 relaxation (44 atoms, 2×2×2 k-mesh, 6 steps): 17 s on 16 vCPUs (AMD EPYC).", "Our DFT code, r²SCAN+rVV10 single point with band energies, 2 runs (44 atoms, 2×2×2 k-mesh): 17 s (bands at 13 k-points) and 25 s (bands at 31 k-points) on 16 vCPUs (AMD EPYC).", "Our DFT code, r²SCAN+rVV10+SOC single point with band energies (44 atoms, 9 k-points, bands at 8 k-points): 52 s on 16 vCPUs (AMD EPYC).", "Together these used 39 vCPU-minutes."]}}